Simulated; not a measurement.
{"formula": "AlTi7N8", "space_group": "Fm-3m", "property": "dilute substitutional solute", "of": {"solute": "Sc"}, "method": {"name": "r²SCAN supercell, relaxed in a fixed cell and corrected for its strain", "program": "dft", "known_error": "In pure non-magnetic metals, plain r²SCAN missed 22 measured heats of solution by 0.13 eV on average and up to 0.5, 32 changes of volume by 0.6 Å³ and up to 3.8, with transition metals' the worst, and 18 bindings with a vacancy by 0.07 eV and up to 0.2, and all three heats at saturation were 0.3 to 0.7 eV too high; no compound was checked."}, "notes": ["One atom of Sc took the place of one of Al or Ti or N in a supercell of 96 atoms that repeats every 10.3 Å, and the atoms were relaxed in the fixed cell. Each of five unlike sites was calculated.", "No site between the atoms was calculated. Each relaxation kept its starting symmetry, so a lower form with less would have been missed. Zero-point motion and the entropy of vibrations are left out.", "An element's sites are numbered in the order in which the structure lists them."], "structure": {"cell": {"a": 8.427}, "sites": [["Al", "4a", 0, 0, 0], ["Ti", "4b", 0.5, 0.5, 0.5], ["Ti", "24d", 0, 0.25, 0.25], ["N", "8c", 0.25, 0.25, 0.25], ["N", "24e", 0.2422, 0, 0]], "relaxed_in": "r²SCAN", "starting_structure": "an ordered model of a disordered alloy, made by putting other elements into a structure from the Materials Project or the Crystallography Open Database and relaxing it with the learned potential PET-OMat"}, "values": {"replaces": "Al", "heat_of_solution_from_its_element_eV": -4.4, "chemical_potential_of_the_replaced_atom_for_that_heat_from_its_element_eV": -2.23, "heat_of_solution_at_saturation_eV": -1.06, "change_of_volume_Å3_per_solute_atom": 5.1}, "ground_state": {"method": "r²SCAN", "program": "dft", "energy_above_hull_meV_per_atom": 72, "magnetic_order": "none"}, "notes_on_the_results": {"notes": ["Its heat of solution on Al is −4.40 eV, counted from hcp Sc (space group P6_3/mmc, ferromagnetic in r²SCAN, unlike the real metal; the moments lower it by about 40 meV per atom), so dissolving it gives off heat. That is for the growth of the host that favours the solute most, with a chemical potential, counted from the element at 0 K, of −2.23 eV for Al, in equilibrium with N₂ gas at 1000 K and 1 bar and solid TiN from the Materials Project. It would be −3.42 eV on Ti1, −3.16 eV on Ti2, 8.50 eV on N1 and 8.78 eV on N2, in the growth that favours each. So those differences aren't site preferences. In a growth in which the host is poorest in Al, the Sc prefers the site of Al to that of Ti1 by 0.98 eV. In a growth in which the host is poorest in Ti, the Sc prefers the site of Al to that of Ti1 by 0.98 eV. In a growth in which the host is poorest in N, the Sc prefers the site of Al to that of Ti1 by 0.98 eV. At saturation the heat on Al is −1.06 eV, with chemical potentials, counted from the elements at 0 K, of −3.35 eV for Sc and −2.23 eV for Al, in equilibrium with solid TiN from the Materials Project and solid ScTiN₂ from Alexandria. That heat depends on how stable solid ScTiN₂ really is, for which only a predicted structure was used. With little or no cost even then, it may dissolve far beyond the dilute limit, or form a compound that isn't listed. The host lies 72 meV per atom above its competing phases, which set the chemical potentials. Its own atoms' are on average that much higher, and one element's may be several times that, which would shift the heats.", "Relaxing moves the nearest atoms: 6 N by 0.12 Å outwards on average. By the cell's stress and the host's bulk modulus, each atom of Sc would swell the crystal by 5.1 Å³, or 55% of a mean atom's volume. For the fixed cell's strain, 0.02 eV has been taken off its energy there. The Sc has next to no moment."]}, "run_times": {"this_property": ["Choice of a supercell: 2 s on 16 vCPUs (AMD EPYC).", "r²SCAN single point, 3 runs (16 atoms, 1,152 k-points): 58 to 66 s each on 4 vCPUs (AMD EPYC), summing to 3.0 min.", "r²SCAN single point, 10 runs (96 atoms): from 57 s (3×3×3 k-mesh, spin-polarised) to 6.3 min (192 k-points) on 16 vCPUs (AMD EPYC), summing to 30 min.", "r²SCAN relaxation in a fixed cell, 10 runs (96 atoms, 3×3×3 k-mesh): from 47 s (4 steps) to 5.5 min (13 steps) on 16 vCPUs (AMD EPYC), summing to 20 min.", "Together these used 14 vCPU-hours.", "Its runs, timed or not, include those on the perfect crystal, but not any shared ones behind its elements' energies and its competing phases."]}}